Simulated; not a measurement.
{"formula": "Sr2CaUO6", "space_group": "P2_1/c", "property": "effective masses", "method": {"name": "r²SCAN without spin–orbit coupling or phonons, as the bare bands' conductivity masses, averaged over each edge's carriers at 300 K", "program": "The DFT code and BoltzTraP2 26.3.1"}, "notes": ["A carrier's mass is the harmonic mean over directions.", "The distance to the next band is the least at one k-point, among the states within 0.1 eV of the edge.", "A density-of-states mass gives the effective density of states at 300 K, and can lie under the conductivity mass where a band isn't parabolic.", "Values are capped at 50 mₑ. A heavier mass is only rough, and the interpolation's noise can make it far too light.", "In reality an actinide's 5f bands are much changed by spin–orbit coupling and by correlation, which are left out, so the figures for any edge that is made of them are only a rough guide.", "Coordinates of k are in the reciprocal axes of the conventional cell.", "The remaining notes are on the crystal's structure and ground state.", "Where empty 5f levels set the gap, that in r²SCAN can be far narrower than a hybrid functional's, and we haven't tested it against measurement.", "With spin–orbit coupling a gap in r²SCAN is usually too narrow, so it needn't be nearer the real one than the gap without."], "caution": "Some of these results are doubtful; see the notes after them.", "structure": {"cell": {"a": 5.929, "b": 6.087, "c": 10.301, "beta": 124.89}, "sites": [["Sr", "4e", 0.2343, 0.0482, 0.7475], ["Ca", "2a", 0, 0, 0], ["U", "2d", 0.5, 0, 0.5], ["O", "4e", 0.1678, 0.1888, 0.4509], ["O", "4e", 0.2523, 0.72, 0.4393], ["O", "4e", 0.3688, 0.0425, 0.2655]], "relaxed_in": "r²SCAN", "starting_structure": "a calculated one from the Materials Project"}, "values": {"electron_mass_mₑ": "over 50", "electron_masses_by_direction_mₑ": {"at 4° from [10−1]": "over 50", "at 23° from the normal to the bc plane": "over 50", "along b": "over 50"}, "electron_density_of_states_mass_mₑ": 34, "effective_density_of_conduction_states_at_300_K_per_cm3": 5e+21, "conduction_bottom_at": "zone-boundary point k = (0.5, 0, 0)", "distance_to_the_next_conduction_band_eV": 0.0, "hole_mass_mₑ": 3.2, "hole_masses_by_direction_mₑ": {"along b": 2.6, "at 13° from [10−1]": 2.9, "at 22° from [101]": 4.8}, "hole_density_of_states_mass_mₑ": 4.4, "effective_density_of_valence_states_at_300_K_per_cm3": 2.3e+20, "valence_top_at": "Γ", "distance_to_the_next_valence_band_eV": 0.0}, "ground_state": {"method": "r²SCAN", "program": "dft", "energy_above_hull_meV_per_atom": 0, "magnetic_order": "none"}, "notes_on_the_results": {"notes": ["Electrons, whose edge lies at the zone-boundary point k = (0.5, 0, 0): 100 mₑ at 4° from [10−1], 340 at 23° from the normal to the bc plane and 350 along b, with a harmonic mean of 190. Their density-of-states mass, with all bands and valleys, is 34.3 mₑ. At the edge's own wavevector, the next band lies 0.03 eV higher. Among the states within 0.1 eV of the edge, that vertical distance falls to zero.", "With spin–orbit coupling the valence top is at the zone-boundary point k = (0.5, 0.5, −0.5), so the holes' masses may differ from these."], "on_the_method": {"known_error": "We have no test on bands as narrow as its electrons' and holes', whose masses depend strongly on the functional, and whose real carriers often hop as small polarons."}}, "run_times": {"this_property": ["r²SCAN single point with band energies, 6 runs (20 atoms, 36 k-points): from 9 s (bands at 25 k-points) to 39 s (bands at 300 k-points) on 16 vCPUs (AMD EPYC), summing to 2.5 min.", "BoltzTraP2, band interpolation and Boltzmann transport (20 atoms, 10 bands, 615 irreducible k-points): 42 s on 4 vCPUs (AMD EPYC).", "Together these used 43 vCPU-minutes."]}}